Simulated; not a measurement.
{"formula": "AgCrZrS4", "space_group": "P2/m", "property": "refractive index and optical absorption", "method": {"name": "r²SCAN by independent particles, moved to HSE06's gap, without excitons, local fields, phonons or spin–orbit coupling", "program": "dft", "known_error": "We have no test on magnets, and in our tests on 54 other crystals with direct gaps over 1.2 eV, it missed the refractive index measured below the gap by 3% on average."}, "notes": ["In a magnet one shift for all transitions is crude, and those within an ion's own shell, which colour many such crystals, are missing.", "HSE06 can open a false gap in a magnetic chalcogenide, pnictide or intermetallic compound of V, Cr, Fe, Co or Ni that is really a metal, or make a real gap far too wide: in one of our tests three times the measured one.", "The onsets share the error of HSE06's gap. In our tests on 44 magnetic insulators of 3d metals, HSE06 missed the measured gap, mostly an edge of absorption, by 0.7 eV on average, and was usually too wide.", "The remaining notes are on the crystal's structure and ground state.", "r²SCAN can choose the wrong magnetic order, or give one to a crystal that really has none."], "caution": "The crystal's structure or ground state is in some doubt; see the notes after the results.", "values": {"refractive_index_at_long_wavelengths": 3.02, "electronic_permittivity": 9.12, "refractive_index_at_589_nm": 3.71, "refractive_index_at_589_nm_by_polarisation": {"nearly perpendicular to the ab plane": 3.43, "at 4° from a": 3.84, "along b": 3.86}, "birefringence_at_long_wavelengths": 0.218, "birefringence_at_589_nm": 0.429, "abbe_number": null, "onset_of_direct_absorption_at_1_per_μm_eV": 1.5, "onset_above_band_gap_eV": 0.08, "onset_of_direct_absorption_at_10_per_μm_eV": 2.19, "direct_absorption_at_589_nm_per_μm": 6.9, "efficiency_of_an_ideal_solar_cell_0.5_μm_thick_by_direct_absorption_percent": 28.6}, "structure": {"cell": {"a": 6.148, "b": 3.624, "c": 12.825, "beta": 87.83}, "sites": [["Ag", "1a", 0, 0, 0], ["Ag", "1h", 0.5, 0.5, 0.5], ["Cr", "2m", 0.0293, 0, 0.7457], ["Zr", "2n", 0.5124, 0.5, 0.7536], ["S", "2m", 0.2932, 0, 0.3596], ["S", "2m", 0.3368, 0, 0.8664], ["S", "2n", 0.1329, 0.5, 0.1473], ["S", "2n", 0.1836, 0.5, 0.6392]], "relaxed_in": "r²SCAN", "starting_structure": "a calculated one from the Materials Project"}, "ground_state": {"method": "r²SCAN", "program": "dft", "energy_above_hull_meV_per_atom": 33, "magnetic_order": "antiferromagnetic"}, "notes_on_the_results": {"notes": ["Every transition is moved up by 0.52 eV, which makes the least direct gap 1.48 eV, as in HSE06. The band gap in HSE06 is 1.42 eV, and without phonons nothing is absorbed between the two.", "The transition across r²SCAN's least direct gap is weak: its Kane energy 2|p|²/m is 0.74 eV, as a mean over polarisations. The first transition at that point whose mean Kane energy is 1 eV or more lies 0.65 eV higher.", "Some polarisation reaches 1 per μm at 1.48 eV, and at 2.09 eV all of them do, a spread of 0.61 eV. The first polarisation lies at 46° from a and the last at 42° from a, 88° apart.", "Up to 8 eV, the mean ε₂, smoothed by 0.1 eV, has peaks of 8.9 at 3.2 eV and 7.3 at 5.8 eV.", "Light of 589 nm lies above the direct gap, so the index there is the real part of a complex one, which we haven't tested and which can change fast with the wavelength. The mean index doesn't rise from 656 nm to 486, where it is 3.63 and 3.59, so it has no Abbe number.", "Sunlight (AM1.5G) offers 32.2 mA/cm² above the band gap of 1.42 eV, of which a film 500 nm thick on a mirror, with no reflection at its front, absorbs 27.8 by direct transitions. With only the radiative loss of a perfect absorber with that gap, a film's efficiency would be 28.6%.", "The remaining notes are on the crystal's structure and ground state.", "Another structure of this formula, one from the Materials Project in space group Imma, lies 27 meV per atom below the crystal.", "Without a U, the gap in r²SCAN of a compound with moments on an open d shell can be several times too narrow."]}, "run_times": {"this_property": ["HSE06 single point with band energies (28 atoms, 18 k-points, bands at 9 k-points, spin-polarised): 61 s on 32 vCPUs (AMD EPYC).", "r²SCAN single point with independent-particle optics (28 atoms, 72 k-points, 287 bands, k·p interpolation between the k-points, spin-polarised): 2.9 min on 16 vCPUs (AMD EPYC).", "r²SCAN single point with independent-particle optics (28 atoms, 72 k-points, 1 k-point for the optics, 80 empty bands, spin-polarised): 53 s on 16 vCPUs (AMD EPYC).", "Together these used 93 vCPU-minutes."]}}